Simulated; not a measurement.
{"formula": "Ce7Ni3", "space_group": "P6_3mc", "property": "relaxed structure and ground state", "method": {"name": "vdW-DF-cx", "program": "VASP 6.6.1", "in_general": "The crystal is relaxed with density functional theory in VASP, a plane-wave PAW code, using vdW-DF-cx, a nonlocal van der Waals functional, with spin. DFT starts from a learned potential's guess (PET-MAD or PET-OMat) where that lies near the starting structure, and from the starting structure too where the guess goes far. A few collinear magnetic orders are tried wherever a moment survives, and the relaxation keeps the starting symmetry unless such an order lowers it. All this is at 0 K, for perfectly ordered crystals, without zero-point energy, spin–orbit coupling or a Hubbard U. VASP gives the energies, forces and stresses, and our own optimiser moves the atoms and the cell, with the stress corrected for the finite cutoff."}, "notes": ["Ce's 4f electrons are in the valence. Functionals often place such levels poorly, and we haven't tested vdW-DF-cx on them."], "caution": "Some of these results are doubtful; see the notes after them.", "values": {"volume_Å3_per_atom": 22.21, "density_g_per_cm3": 8.65, "formation_energy_eV_per_atom": -0.122, "band_gap_eV": 0.0, "magnetic_order": "none"}, "structure": {"cell": {"a": 9.339, "c": 5.882}, "sites": [["Ce", "2b", "1/3", "2/3", 0], ["Ce", "6c", 0.13, 0.87, 0.1773], ["Ce", "6c", 0.4589, 0.5411, 0.4432], ["Ni", "6c", 0.1873, 0.8127, 0.7194]], "relaxed_in": "vdW-DF-cx", "starting_structure": "a measured one from the Crystallography Open Database", "before_relaxation": {"space_group": "P6_3mc", "cell": {"a": 9.92, "c": 6.33}, "sites": [["Ce", "2b", "1/3", "2/3", 0], ["Ce", "6c", 0.125, 0.875, 0.2112], ["Ce", "6c", 0.4609, 0.5391, 0.5123], ["Ni", "6c", 0.1882, 0.8118, 0.7608]]}}, "measured": ["Measured at an unlisted temperature: a = 9.920 Å and c = 6.330 Å (Roof et al., Acta Crystallographica 14, 1084, 1961; COD 2310310). The relaxed volume is 17.6% smaller. In the measured cell, the relaxed fractional coordinates put every atom within 0.28 Å of its measured place."], "notes_on_the_results": {"notes": ["Relaxed Ce₇Ni₃: space group P6_3mc, 20 atoms in the primitive cell, 22.21 Å³ per atom, 8.65 g/cm³", "Neighbours: Ce1 has 3 Ni at 2.88 Å and 9 Ce (3 at 3.31, 3 at 3.38 and 3 at 3.45 Å). Ce2 has 4 Ni (2 at 2.70, 1 at 2.85 and 1 at 3.32 Å) and 11 Ce at 3.27 to 3.64 Å. Ce3 has 4 Ni (2 at 2.75 and 2 at 3.27 Å, the nearest two 96° apart) and 10 Ce at 3.23 to 3.60 Å. Ni has 9 Ce (6 at 2.70 to 2.88 and 3 at 3.27 to 3.32 Å).", "This relaxation began from a learned potential's guess, far from the starting structure, from which the calculation couldn't be completed.", "Formation energy: −0.122 eV per atom, from fcc Ce (space group Fm-3m) and ferromagnetic fcc Ni (space group Fm-3m).", "Magnetism: no moments. No lower state came from starting with parallel or opposed spins. The first, coarse run had moments, which died in the relaxation.", "Band gap (vdW-DF-cx): none, so it is a metal. The density of states at the Fermi level, averaged over about 0.1 eV, is 2.59 per eV per atom."]}, "run_times": {"this_calculation": ["VASP, vdW-DF-cx single point, 13 runs (20 atoms): from 6.3 min (96 k-points, light settings) to 53 min (96 k-points, spin-polarised, light settings) on 32 vCPUs, summing to 4.1 h.", "The learned potential PET-OMat, finite-difference Hessian to precondition DFT's relaxation, 3 runs (20 atoms): 7 to 9 s each on 4 vCPUs (Intel Xeon), summing to 25 s.", "VASP, vdW-DF-cx relaxation (20 atoms, 80 k-points, spin-polarised, 4 steps): 3.7 h on 32 vCPUs (AMD EPYC).", "VASP, vdW-DF-cx relaxation, with its SCF unconverged, 4 runs (20 atoms, spin-polarised): from 2.3 h to 2.8 h (both of those: 80 k-points) on 32 vCPUs, summing to 10 h.", "VASP, check of an input that wasn't run, unfinished, 2 runs: 2 s each on 32 vCPUs.", "VASP, vdW-DF-cx single point with band energies (20 atoms, 175 k-points, bands at 47 k-points): 38 min on 32 vCPUs (AMD EPYC).", "Together these used 588 vCPU-hours."]}}